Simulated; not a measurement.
{"formula": "K3FeAs2", "space_group": "Ibam", "property": "effective masses", "method": {"name": "r²SCAN+rVV10 without spin–orbit coupling or phonons, as the bare bands' conductivity masses, averaged over each edge's carriers at 300 K", "program": "The DFT code and BoltzTraP2 26.3.1", "known_error": "We have no test on magnets, whose masses depend strongly on the functional."}, "notes": ["A carrier's mass is the harmonic mean over directions.", "The distance to the next band is the least at one k-point, among the states within 0.1 eV of the edge.", "The moments are held in their order, which a real crystal may have lost at 300 K. Another order, even of nearly the same energy, can halve or double a heavy mass.", "The remaining notes are on the crystal's structure and ground state.", "r²SCAN puts the magnetic metals Cr, Fe and Co too low in energy beside many of their compounds, so one that has been made can seem unstable, most of all where that element is among its competing phases.", "r²SCAN's large moments can open a gap in a chalcogenide or pnictide of Fe, Co or Ni that is really a metal, as FeSe is, though a real gap may also be over twice as wide.", "r²SCAN+rVV10 can choose the wrong magnetic order, or give one to a crystal that really has none."], "caution": "Some of these results are doubtful; see the notes after them.", "structure": {"cell": {"a": 7.812, "b": 14.365, "c": 6.332}, "sites": [["K", "4a", 0, 0, 0.25], ["K", "8j", 0.2045, 0.3189, 0], ["Fe", "4b", 0.5, 0, 0.25], ["As", "8j", 0.1764, 0.5915, 0]], "relaxed_in": "r²SCAN+rVV10", "starting_structure": "a calculated one from the Alexandria database"}, "values": {"electron_mass_mₑ": 2.5, "electron_masses_by_direction_mₑ": {"along c": 1.4, "along a": 2.3, "along b": 27}, "electron_density_of_states_mass_mₑ": 4.4, "effective_density_of_conduction_states_at_300_K_per_cm3": 2.3e+20, "distance_to_the_next_conduction_band_of_its_spin_eV": 0.0, "hole_mass_mₑ": 1.4, "hole_masses_by_direction_mₑ": {"along c": 0.53, "along b": 8.5, "along a": 8.5}, "hole_density_of_states_mass_mₑ": 2.6, "effective_density_of_valence_states_at_300_K_per_cm3": 1e+20, "distance_to_the_next_valence_band_of_its_spin_eV": 0.0}, "ground_state": {"method": "r²SCAN+rVV10", "program": "dft", "energy_above_hull_meV_per_atom": 32, "magnetic_order": "antiferromagnetic"}, "notes_on_the_results": {"notes": ["The gap of these bands, 0.62 eV, is well under HSE06's, 1.24, but HSE06 can overstate the gaps of such compounds, so either may be the nearer.", "The magnetic cell is twice as large as the crystal's primitive cell. That folds the bands, so the next band can be the same one, brought from another wavevector."]}, "run_times": {"this_property": ["r²SCAN+rVV10 single point with band energies, 7 runs (24 atoms, 60 k-points, spin-polarised): from 39 s (bands at 1 k-point) to 4.3 min (bands at 320 k-points) on 16 vCPUs, summing to 15 min.", "BoltzTraP2, band interpolation and Boltzmann transport (24 atoms, 20 bands, 631 irreducible k-points): 10 s on 4 vCPUs (Intel Xeon).", "Together these used 4.0 vCPU-hours."]}}